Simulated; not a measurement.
{"formula": "GdFe3(BO3)4", "space_group": "R32", "property": "relaxed structure and formation energy", "method": {"name": "r²SCAN+U (U = 2.5 eV on Fe)", "program": "dft", "known_error": "On oxides and halides with a U in our tests, it missed measured formation enthalpies by 0.03 eV per atom and volumes by 1% on average. Its competing phases and elements may have used one too. Put on one zero, their energies agreed within 0.13 meV per atom in nine of ten, but about one magnetic run in fifty ended in another state."}, "notes": ["A learned potential took the relaxation's first steps, and DFT finished it. No distortion of lower symmetry was looked for, except any that an order of spins or orbitals brings, so the crystal may be unstable against one.", "The hull is built from a list of measured and predicted phases of these elements, in the same method. Most of those were relaxed by a learned potential and then loosely by DFT, which in a few left the potential's cell as it was.", "The energies of the metals with a U, and of O₂, F₂ and Cl₂, each have a shift that is fitted to measured formation enthalpies.", "A label such as B1 counts that element's sites, in the structure's order.", "Its gap is called direct or indirect in the zone of the magnetic cell, which is twice as large as the crystal's primitive cell and folds its bands.", "In our tests on oxides, the gap in r²SCAN with a U missed measured ones by 0.5 eV on average, and was about as often too wide as too narrow.", "r²SCAN+U can choose the wrong magnetic order, or give one to a crystal that really has none."], "values": {"formation_energy_eV_per_atom": -2.486, "energy_above_hull_meV_per_atom": 10, "band_gap_eV": 2.67, "gap_is_direct": false, "least_direct_gap_eV": 2.69, "density_g_per_cm3": 4.62, "volume_Å3_per_atom": 10.06, "magnetic_order": "antiferromagnetic", "kind_of_order_is_decided_in_this_method": true, "net_moment_μB_per_formula_unit": 0.0, "dimensions_of_bonding": 3, "is_polar": false, "nearest_neighbours_Å": {"B–O": 1.37, "Fe–O": 1.98, "Gd–O": 2.37}, "neighbours": {"Gd": "6 O at 2.37 Å [distorted GdO₆ trigonal prism; 6 more O at 3.17 Å]", "Fe": "6 O (2 at 1.98, 2 at 2.03 and 2 at 2.05 Å) [FeO₆ octahedron, angles 77 to 101°]", "B1 and B2": "3 O at 1.37 to 1.38 Å", "O1 and O2": "1 B at 1.37 to 1.38 Å and 2 Fe at 2.03 to 2.05 Å", "O3": "1 B at 1.37 Å, 1 Fe at 1.98 Å (B–O–Fe 131°) and 1 Gd at 2.37 Å"}, "shortest_distances_of_other_pairs_Å": {"Fe–Fe": 3.2, "Gd–Fe": 3.78}, "lowest_mixture_of_other_formulas": [{"formula": "FeBO3", "space_group": "R-3c", "share_of_atoms": 0.75, "formation_energy_eV_per_atom": -2.195, "structure_is_from": "the Materials Project"}, {"formula": "GdBO3", "space_group": "C2/c", "share_of_atoms": 0.25, "formation_energy_eV_per_atom": -3.399, "structure_is_from": "the Materials Project"}], "energy_above_that_mixture_meV_per_atom": 10}, "measured": ["Measured at 297 K: a = 9.520 Å and c = 7.544 Å (Klimin et al., Acta Crystallographica B, 2005; COD 2100206). The relaxed volume is 2.0% larger. In the measured cell, the relaxed fractional coordinates put every atom within 0.02 Å of its measured place.", "Measured: volume 9.87 Å³/atom (297 K, diffraction)."], "structure": {"cell": {"a": 9.578, "c": 7.6}, "sites": [["Gd", "3a", 0, 0, 0], ["Fe", "9d", 0.5488, 0, 0], ["B", "3b", 0, 0, 0.5], ["B", "9e", 0.4489, 0, 0.5], ["O", "9e", 0.5923, 0, 0.5], ["O", "9e", 0.8562, 0, 0.5], ["O", "18f", 0.0237, 0.2112, 0.1826]], "relaxed_in": "r²SCAN+U (U = 2.5 eV on Fe)", "before_relaxation": {"source": "a measured one from the Crystallography Open Database", "space_group": "R32", "cell": {"a": 9.52, "c": 7.544}, "sites": [["Gd", "3a", 0, 0, 0], ["Fe", "9d", 0.5499, 0, 0], ["B", "3b", 0, 0, 0.5], ["B", "9e", 0.4474, 0, 0.5], ["O", "9e", 0.5913, 0, 0.5], ["O", "9e", 0.8558, 0, 0.5], ["O", "18f", 0.0254, 0.2125, 0.1824]]}}, "notes_on_the_results": {"notes": ["Through its 6 O, Gd shares corners with 6 Fe and 6 B. Through its 6 O, Fe shares edges with 2 Fe, and corners with 2 Gd and 6 B. Through its 3 O, B1 shares corners with 6 Fe. Through its 3 O, B2 shares corners with 2 Gd and 4 Fe.", "The formation energy is relative to ferromagnetic hcp Gd, Fe's fitted energy, α-rhombohedral B and O₂'s fitted energy.", "Another structure of this formula, a measured one (COD 2100205) in space group P3_121, is level with the crystal, and has nearly the same volume.", "The relaxed crystal is itself among the listed phases, one from the Materials Project, and the Materials Project or the COD lists a sample in its space group.", "Occupations of the d shells' natural orbitals, out of 1 for each spin, with U = 2.5 eV on Fe: Fe, majority 1.00 × 3, 0.99 × 2 and minority 0.24 × 2, 0.08 × 2, 0.06."]}, "run_times": {"relaxation_and_ground_state": ["r²SCAN+U single point, 10 runs (spin-polarised): from 16 s (20 atoms, 28 k-points, light settings) to 48 s (40 atoms, 14 k-points, light settings) on 4 vCPUs (AMD EPYC), summing to 4.2 min.", "r²SCAN+U single point, 5 runs (spin-polarised): from 13 s (40 atoms, 16 k-points, light settings) to 27 s (40 atoms, 108 k-points) on 16 vCPUs (AMD EPYC), summing to 86 s.", "r²SCAN+U relaxation, 2 runs (spin-polarised): 16 s (20 atoms, 54 k-points, 6 steps) and 19 s (40 atoms, 3×3×3 k-mesh, 5 steps) on 16 vCPUs (AMD EPYC).", "r²SCAN+U single point with band energies, 2 runs (40 atoms, 108 k-points, spin-polarised): 44 s (bands at 28 k-points) and 58 s (bands at 43 k-points) on 16 vCPUs (AMD EPYC).", "Together these used 76 vCPU-minutes."]}}